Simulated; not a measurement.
{"formula": "YCu3O2(SeO3)2Cl", "space_group": "Pmmn", "property": "relaxed structure and formation energy", "method": {"name": "r²SCAN", "program": "dft", "known_error": "On oxides and halides in our tests, it missed measured formation enthalpies by 0.07 eV per atom and volumes by 1% on average. Its competing phases and elements may have used any of our builds. Put on one zero, their energies agreed within 0.13 meV per atom in nine of ten, but about one magnetic run in fifty ended in another state."}, "notes": ["A learned potential took the relaxation's first steps, and DFT finished it. No distortion of lower symmetry was looked for, except any that an order of spins or orbitals brings, so the crystal may be unstable against one.", "The hull is built from a list of measured and predicted phases of these elements, in the same method. Most of those were relaxed by a learned potential and then loosely by DFT, which in a few left the potential's cell as it was.", "In our tests the cohesive energies of 22 transition metals missed by 0.4 eV per atom on average, and a compound carries its elements' errors in proportion.", "A label such as Cu1 counts that element's sites, in the structure's order.", "Our list of phases has no other structure of this formula, so none was compared.", "r²SCAN binds monovalent Cu in oxides too weakly against divalent Cu and the metal, by about 0.1 eV for each Cu atom in our test against measurement. So it makes Cu₂O unstable against CuO and Cu, though the real one is stable. r²SCAN binds monovalent Cu in halides too weakly against divalent Cu and the metal, by 0.3 to 0.5 eV for each Cu atom in our tests against measurement. So it makes the real CuCl, CuBr and CuI unstable, and halides with less Cu too stable.", "r²SCAN can choose the wrong magnetic order, or give one to a crystal that really has none."], "caution": "Some of these results are doubtful; see the notes after them.", "values": {"formation_energy_eV_per_atom": -1.383, "energy_above_hull_meV_per_atom": 0, "cohesive_energy_eV_per_atom": 4.37, "band_gap_eV": 1.03, "gap_is_direct": false, "least_direct_gap_eV": 1.25, "density_g_per_cm3": 4.8, "volume_Å3_per_atom": 13.86, "magnetic_order": "ferromagnetic", "kind_of_order_is_decided_in_this_method": false, "net_moment_μB_per_formula_unit": 3.0, "dimensions_of_bonding": 3, "is_polar": false, "nearest_neighbours_Å": {"Se–O": 1.71, "Cu–O": 1.89, "Y–O": 2.29, "Cu–Cl": 3.01}, "neighbours": {"Y": "8 O (2 at 2.29, 4 at 2.38 and 2 at 2.50 Å) [YO₈ cube]", "Cu1": "4 O (2 at 1.92 and 2 at 1.97 Å), 2 Cl at 3.17 Å and 4 Cu at 3.18 Å [CuO₄ square, angles 77 to 98°]", "Cu2": "4 O (2 at 1.89 and 2 at 2.01 Å) and 2 Cl at 3.01 Å [CuO₄Cl₂ octahedron, uneven bonds, angles 83 to 97°]", "Se": "3 O at 1.71 Å [SeO₃ trigonal pyramid]", "Cl": "6 Cu (4 at 3.01 and 2 at 3.17 Å)", "O1": "3 Cu (2 at 1.89 and 1 at 1.92 Å) and 1 Y at 2.29 Å", "O2 and O3": "1 Se at 1.71 Å, 1 Cu at 1.97 to 2.01 Å (Se–O–Cu 125°) and 1 Y at 2.38 to 2.50 Å"}, "shortest_distances_of_other_pairs_Å": {"Cu–Cu": 3.15, "Cu–Se": 3.26, "Y–Cu": 3.28}, "lowest_mixture_of_other_formulas": [{"formula": "Y2(SeO3)3", "space_group": "P-1", "share_of_atoms": 0.467, "formation_energy_eV_per_atom": -2.039, "structure_is_by_analogy": true}, {"formula": "Cu5O2(SeO3)2Cl2", "space_group": "P2_1/c", "share_of_atoms": 0.283, "formation_energy_eV_per_atom": -0.794, "structure_is_from": "the Materials Project"}, {"formula": "CuO", "space_group": "C2/c", "share_of_atoms": 0.2, "formation_energy_eV_per_atom": -0.771, "structure_is_from": "the Materials Project"}, {"formula": "CuCl2", "space_group": "C2/m", "share_of_atoms": 0.05, "formation_energy_eV_per_atom": -0.755, "structure_is_from": "the Materials Project"}], "energy_above_that_mixture_meV_per_atom": -14}, "structure": {"origin_choice": 2, "cell": {"a": 6.291, "b": 9.458, "c": 6.99}, "sites": [["Y", "2a", 0.25, 0.25, 0.2646], ["Cu", "2a", 0.25, 0.25, 0.795], ["Cu", "4c", 0, 0, 0], ["Se", "4e", 0.25, 0.5601, 0.591], ["Cl", "2b", 0.25, 0.75, 0.1437], ["O", "4e", 0.25, 0.1114, 0.9955], ["O", "4e", 0.25, 0.1199, 0.5753], ["O", "8g", 0.0384, 0.5877, 0.7396]], "relaxed_in": "r²SCAN", "before_relaxation": {"source": "a calculated one from the Materials Project", "space_group": "Pmmn", "origin_choice": 2, "cell": {"a": 6.37, "b": 9.57, "c": 7.064}, "sites": [["Y", "2a", 0.25, 0.25, 0.2659], ["Cu", "2a", 0.25, 0.25, 0.7948], ["Cu", "4c", 0, 0, 0], ["Se", "4e", 0.25, 0.5604, 0.5901], ["Cl", "2b", 0.25, 0.75, 0.1485], ["O", "4e", 0.25, 0.1119, 0.997], ["O", "4e", 0.25, 0.1205, 0.574], ["O", "8g", 0.0373, 0.588, 0.7393]]}}, "notes_on_the_results": {"notes": ["Another state ties with parallel spins, which are shown by convention.", "Through its 8 O, Y shares edges with 6 Cu, and corners with 6 Se. Through its 2 Cl and 4 O, each Cu shares edges with 2 Y and 4 Cu, and corners with 6 Cu (Cu–Cl–Cu 103 to 164°) and 2 Se. Through its 3 O, Se shares corners with 3 Y and 3 Cu.", "The formation energy is relative to hcp Y (ferromagnetic in r²SCAN, unlike the real metal; the moments lower that metal by about 40 meV per Y atom), fcc Cu, trigonal Se, Cl₂ molecules and O₂ molecules.", "The relaxed crystal is itself among the listed phases, one from the Materials Project, and the Materials Project or the COD lists a sample in its space group.", "The magnetic order is undecided, since the lowest states are too close to rank with confidence.", "The gap depends on the order: in r²SCAN and on the same k-points, another state, with opposed spins and no net moment, has a gap that is 0.11 eV wider.", "The band gap runs from the top of the valence bands at Γ in the majority spin to the bottom of the conduction bands at a point near k = (0, 0.37, 0) in the other. At their nearest, the two edges' k-points lie 0.24 Å⁻¹ apart. The least direct gap within one spin lies at Γ. Here k is in the reciprocal axes of the conventional cell.", "Without a U, the gap in r²SCAN of a compound with moments on an open d shell can be several times too narrow."]}, "run_times": {"relaxation_and_ground_state": ["The learned potential PET-MAD, first guess at the structure, which DFT may not use (30 atoms): 14 s on 4 vCPUs (AMD EPYC).", "r²SCAN single point, 5 runs (30 atoms, 24 k-points): from 14 s (light settings) to 35 s (spin-polarised, light settings) on 4 vCPUs (AMD EPYC), summing to 2.2 min.", "r²SCAN single point, 14 runs (spin-polarised, light settings): from 10 s (30 atoms, 24 k-points) to 32 s (60 atoms, 12 k-points) on 16 vCPUs (AMD EPYC), summing to 3.8 min.", "r²SCAN relaxation, 3 runs (spin-polarised): from 26 s (30 atoms, 96 k-points, 2 steps) to 32 s (60 atoms, 48 k-points, 2 steps) on 16 vCPUs (AMD EPYC), summing to 89 s.", "r²SCAN single point with band energies, 3 runs (30 atoms, 96 k-points, spin-polarised): from 22 s (bands at 8 k-points) to 37 s (bands at 53 k-points) on 16 vCPUs (AMD EPYC), summing to 92 s.", "Together these used 2.0 vCPU-hours."]}}